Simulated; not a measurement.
{"material": "an amorphous solid of 80.0% TeO₂, 20.0% WO₃ by moles", "nominal_atomic_percent": {"O": 68.75, "Te": 25.0, "W": 6.25}, "how_its_cells_were_made": "The learned potential PET-MAD-S 1.6 cooled 6 melts of about 100 atoms (starting temperature 2700 to 3100 K) at 59 to 68 K/ps, with its pressure corrected to DFT's, to 45% of their starting temperature, and then to 300 K in a few ps. VASP, in r²SCAN+rVV10 without spin, then relaxed each glass's atoms and volume at 0 K. Springs kept the hot anions from pairing. So fast a quench leaves more disorder than a real glass has, and the composition may really crystallise or unmix.", "cell": "Number 1 of 6. One cell's values scatter about the glass's.", "atoms_in_the_cell": {"O": 68, "Te": 25, "W": 6}, "structure": {"method": "A learned potential's quench, last relaxed in r²SCAN+rVV10 by our DFT code.", "cubic_cell_side_angstrom": 11.431, "positions_angstrom": {"O": [[7.63, 2.09, 4.78], [5.38, 6.51, 6.16], [3.9, 10.67, 7.37], [6.01, 3.36, 0.53], [9.49, 3.9, 9.18], [6.55, 2.65, 9.43], [4.07, 1.39, 8.94], [11.31, 3.02, 11.4], [2.69, 9.42, 5.24], [2.8, 3.29, 6.87], [8.14, 9.13, 9.61], [0.88, 8.22, 3.26], [10.26, 8.02, 10.97], [2.44, 0.71, 0.99], [7.4, 0.12, 8.83], [1.21, 0.52, 10.13], [8.05, 4.04, 2.36], [6.97, 4.81, 7.77], [9.23, 4.33, 6.33], [10.11, 10.81, 10.42], [0.4, 2.5, 3.2], [2.85, 5.97, 11.24], [9.26, 10.2, 7.35], [8.79, 7.12, 3.05], [11.09, 2.45, 5.86], [0.84, 5.01, 1.85], [2.18, 3.77, 9.46], [10.55, 1.67, 8.41], [0.66, 11.1, 2.72], [5.36, 7.11, 11.2], [11.4, 9.2, 5.91], [1.65, 0.92, 7.47], [1.1, 9.66, 0.47], [4.76, 10.66, 4.16], [7.49, 11.13, 3.6], [5.66, 3.57, 3.18], [2.51, 0.91, 4.07], [0.25, 4.42, 7.66], [7.73, 8.14, 0.62], [7.69, 6.1, 10.11], [1.54, 6.75, 5.62], [4.53, 1.33, 2.55], [7.83, 8.21, 7.1], [10.48, 7.84, 8.05], [8.66, 2.3, 0.56], [10.03, 9.49, 1.55], [8.32, 2.33, 7.43], [5.46, 0.81, 11.27], [9.87, 0.89, 3.65], [3.88, 9.8, 10.4], [10.53, 4.99, 3.75], [6.72, 10.66, 6.33], [1.7, 9.69, 8.66], [9.77, 6.93, 5.62], [6.51, 8.46, 4.27], [9.09, 9.45, 4.75], [2.78, 3.45, 2.72], [5.1, 10.05, 1.48], [4.51, 5.94, 2.12], [9.42, 5.14, 0.32], [5.73, 9.32, 8.48], [4.07, 7.66, 4.09], [3.85, 4.85, 4.64], [3.6, 7.77, 8.15], [4.38, 4.92, 8.44], [5.58, 2.33, 6.75], [0.36, 5.51, 10.54], [7.79, 10.71, 0.44]], "Te": [[7.98, 9.18, 3.26], [8.29, 1.77, 9.32], [1.49, 4.19, 11.33], [5.74, 6.21, 7.99], [4.84, 9.13, 5.21], [6.99, 3.41, 6.26], [5.15, 6.05, 4.1], [0.68, 0.17, 0.63], [4.08, 2.76, 3.91], [1.11, 4.28, 3.54], [7.12, 6.41, 0.44], [6.93, 2.56, 1.99], [9.84, 5.61, 9.89], [0.38, 0.8, 4.19], [9.88, 3.5, 1.32], [0.35, 0.02, 8.53], [11.38, 8.24, 1.12], [3.39, 11.21, 2.71], [2.45, 4.81, 7.91], [5.76, 10.31, 11.23], [8.95, 5.76, 4.35], [3.56, 1.38, 7.14], [8.55, 0.43, 4.97], [4.97, 2.46, 10.45], [3.77, 7.15, 0.88]], "W": [[9.01, 9.59, 11.08], [9.7, 8.51, 6.68], [3.46, 9.45, 8.64], [7.28, 9.91, 7.82], [1.29, 8.34, 4.99], [10.39, 3.28, 7.24]]}}, "density": {"method": "The volume that VASP's r²SCAN+rVV10 gave after the learned potential's quench.", "known_error": "It was 4% from the measured density (root mean square) in 45 oxide glasses and dense films.", "g_per_cm3": 5.98}, "thermal_conductivity": {"method": "Calculated by the harmonic theory of Allen and Feldman, in r²SCAN+rVV10 without spin, by our plane-wave PAW DFT code. That relaxed the cell's atoms again at its volume, to 0.003 eV/Å, and found its force constants by perturbation theory, at 500 eV and Γ. They were interpolated to 4×4×4 wavevectors, with the long-ranged forces of the Born charges. A mode's diffusivity sums its couplings to the others by the heat flux, and we gave that sum's delta function a Gaussian's standard deviation of 0.94 meV, which is four spacings of the lower half of the modes. The modes have Bose–Einstein statistics, and the structure is frozen at every temperature. Anharmonicity, the long free paths of sound waves, any electrons' heat and a film's interfaces are left out.", "known_error": "It usually reads low, and it failed its check on films. For about 55 bulk oxide glasses at room temperature, it gave a median 0.8 of the measured value, and 0.65 to 1.1 for eight in ten. About a quarter of those were measured as diffusivities, which we multiplied by our own heat capacities. For 19 oxide and nitride films the median was 0.8 too, but that range was 0.5 to 1.6, and it predicted the changes between one laboratory's films no better than assuming none. In–Zn and In–Ga–Zn oxides read 0.45 to 0.75, and no oxide of Hf or Zr could be checked. Other temperatures are nearly unchecked, and the cold values can be much lower still, as Si₃N₄'s was at 100 K.", "at_300_k_w_per_m_k": 0.51, "along_x_y_and_z_at_300_k_w_per_m_k": [0.652, 0.423, 0.454], "by_temperature_w_per_m_k": {"100 K": 0.299, "150 K": 0.379, "200 K": 0.436, "250 K": 0.478, "300 K": 0.51, "400 K": 0.551, "500 K": 0.576, "600 K": 0.591}}, "dielectric_response": {"method": "Perturbation theory in r²SCAN+rVV10 by our DFT code, on a shifted 2×2×2 mesh, with the ions' part from the harmonic modes at Γ. One soft mode can dominate that part in a cell.", "known_error": "These weren't themselves checked against measurements. In 356 oxide cells both constants were a median 2% above those of a method in VASP, whose static constant erred by about 25% against measured oxides. That one was 1.6 to 1.8 times too high for five of nine films with much La or Zr, and only 0.4 to 0.6 of the four highest measured constants, those of Nb₂O₅, SrTa₂O₆, LaLuO₃ and a bismuth borate.", "electronic_dielectric_constant": 4.7, "static_dielectric_constant": 31.9, "mean_born_charges_e": {"O": -2.25, "Te": 4.73, "W": 5.84}}, "run_times": ["r²SCAN+rVV10 relaxation, perturbation theory with a field and Allen–Feldman sums in our DFT code (99 atoms): 737 s on 16 vCPUs (AMD EPYC)."]}